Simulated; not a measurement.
{"formula": "KCe2Se3", "space_group": "P6_3/mmc", "property": "altermagnetism and spin splitting", "method": {"name": "r²SCAN+rVV10", "program": "dft", "known_error": "Its classing of a given order agreed with a second analysis for all 137 antiferromagnets in our tests, so it is as sure as the calculated order and structure."}, "notes": ["These values belong to the calculated collinear order, which may well not be the real one, and another order would have others.", "The remaining notes are on the crystal's structure and ground state.", "r²SCAN leaves the 4f electron of trivalent Ce at the Fermi level, which can make an insulator a metal. A partly filled 4f shell has several states in r²SCAN, and a calculation can end in one that is up to 0.1 eV per atom above the lowest.", "r²SCAN+rVV10 can give a metal moments that are too large, or that the real one lacks, and can choose the wrong order."], "caution": "The crystal's structure or ground state is in some doubt; see the notes after the results.", "structure": {"cell": {"a": 4.292, "c": 22.348}, "sites": [["K", "2b", 0, 0, 0.25], ["Ce", "4f", "1/3", "2/3", 0.0791], ["Se", "2a", 0, 0, 0], ["Se", "4f", "1/3", "2/3", 0.6522]], "relaxed_in": "r²SCAN+rVV10", "starting_structure": "a calculated one from the Alexandria database"}, "values": {"is_altermagnet": false, "largest_spin_moment_within_a_sphere_μB": 1.06}, "ground_state": {"method": "r²SCAN+rVV10", "program": "dft", "energy_above_hull_meV_per_atom": 18, "magnetic_order": "antiferromagnetic", "kind_of_order_is_decided_in_this_method": false}, "notes_on_the_results": {"notes": ["In the calculated order, spins are opposed in 2/3 of the Ce–Ce pairs at 4.29 Å and in 2/3 at 4.32 Å. The real crystal's pattern can be another.", "It isn't an altermagnet, since a translation takes one spin's atoms to the other's, which makes the two spins' bands the same at every k-point. None of the orders that were searched is one.", "The remaining notes are on the crystal's structure and ground state.", "The magnetic order is undecided, since the states that were compared may fill their orbitals differently."]}}